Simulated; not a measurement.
{"formula": "Na2P3", "space_group": "Fmmm", "property": "band gap", "method": {"name": "HSE06, without phonons or spin–orbit coupling, but for the values that name the coupling", "program": "dft", "known_error": "In our tests on 27 semiconductors to which it gave under 1 eV, HSE06 missed the measured gap by 0.2 eV on average."}, "notes": ["HSE06's band edges were sought on its k-mesh, at points where the ground state's bands lie at or near their edges, and where its own levels pointed to a narrower gap. So a place that symmetry doesn't fix is usually taken from those bands, and is only rough.", "Coordinates of k are in the reciprocal axes of the conventional cell."], "structure": {"cell": {"a": 7.716, "b": 8.613, "c": 13.239}, "sites": [["Na", "8f", 0.25, 0.25, 0.25], ["Na", "8h", 0, 0.2409, 0], ["P", "8i", 0, 0, 0.3362], ["P", "16n", 0.2423, 0, 0.4184]], "relaxed_in": "r²SCAN", "starting_structure": "a calculated one from the Open Quantum Materials Database"}, "values": {"band_gap_eV": 0.64, "gap_type": "indirect", "valence_top_at": "zone-boundary point k = (1, 0, 0)", "conduction_bottom_at": "near k = (0, 0.4, 0)", "least_direct_gap_eV": 0.9, "least_direct_gap_at": "zone-boundary point k = (0, 1, 0)", "band_gap_with_spin_orbit_eV": 0.64}, "ground_state": {"method": "r²SCAN", "program": "dft", "energy_above_hull_meV_per_atom": 30, "band_gap_eV": 0.48, "magnetic_order": "none"}, "notes_on_the_results": {"notes": ["Spin–orbit coupling doesn't change the gap in r²SCAN on this structure, and so is taken not to change HSE06's."]}, "run_times": {"this_property": ["HSE06 single point with band energies (10 atoms, 75 k-points, bands at 5 k-points): 16 s on 16 vCPUs (Intel Xeon).", "r²SCAN+SOC single point with band energies (10 atoms, 75 k-points, with a search for the band edges over many further k-points): 6 s on 16 vCPUs (AMD EPYC).", "Together these used 5.9 vCPU-minutes.", "Of these, the runs added for a study of the band edges with spin–orbit coupling (methods run: r²SCAN+SOC) used 96 vCPU-seconds.", "A calculation may also rest on runs that weren't added for it."]}}